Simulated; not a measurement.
{"series": "Ions by the loss of vinyl from B(vinyl)ₙ, in the gas", "what_changes": "the number of vinyl ligands, n", "about": "These values are gathered from the members' own records, and the series may have further members that aren't given here. A pair of members is compared in the methods that have both. The methods disagree on it if two put it in opposite orders, each by more than any stated margin, and it's otherwise too close to tell if one is within that margin. Signs are counted likewise. A percentage is null where the mean size is within the margin. Agreement between methods doesn't show that they're right.", "quantities": [{"quantity": "the threshold at 0 K of dissociative attachment, with the electron on what is lost, in eV", "methods_and_checks": ["A threshold is the least energy that an electron has to bring for the parts at rest, with no barrier or resonance calculated, and a negative one means that the step gives out energy. Single points in PySCF, in a triple-zeta basis with diffuse functions (quadruple zeta for CCSD(T)), on ωB97X-D3(BJ) structures, with a shared spin–orbit shift and, unless the value is vertical, zero-point energy. A member may never have been made. Each ion has the lowest form that any start reached. Other isomers weren't searched for, and may lie lower. Thresholds of attachment aren't checked against measurements."], "members": [{"member": "e⁻ + B(vinyl) → B + C2H3⁻", "ωB97M-V": 3.65, "PBE0-D3(BJ)": 3.69, "r²SCAN-D4": 3.56, "B2GP-PLYP-D3(BJ)": 3.61, "CCSD(T)": 3.55}, {"member": "e⁻ + B(vinyl)2 → B(vinyl) + C2H3⁻", "note": "In the reference determinant of B2GP-PLYP-D3(BJ), B(vinyl)2 is a mixture of spins (⟨S²⟩ is 0.92, against 0.75 for a pure doublet), which makes B2GP-PLYP-D3(BJ) less sure.", "ωB97M-V": 3.33, "PBE0-D3(BJ)": 3.9, "r²SCAN-D4": 4.03, "B2GP-PLYP-D3(BJ)": 3.48, "CCSD(T)": 3.16}, {"member": "e⁻ + B(vinyl)3 → B(vinyl)2 + C2H3⁻", "note": "In the reference determinant of B2GP-PLYP-D3(BJ), B(vinyl)2 is a mixture of spins (⟨S²⟩ is 0.92, against 0.75 for a pure doublet), which makes B2GP-PLYP-D3(BJ) less sure.", "ωB97M-V": 3.9, "PBE0-D3(BJ)": 3.82, "r²SCAN-D4": 3.58, "B2GP-PLYP-D3(BJ)": 4.05, "CCSD(T)": 4.04}], "agreement": {"margin": 0.05, "all methods": {"on_each_member's_sign": {"agree": 3, "disagree": 0}, "on_each_pair's_order": {"agree": 0, "disagree": 2, "too_close_to_tell": 1}}, "PBE0-D3(BJ) against ωB97M-V": {"on_each_member's_sign": {"agree": 3, "disagree": 0}, "on_each_pair's_order": {"agree": 1, "disagree": 2}, "mean_difference": 0.177, "mean_absolute_difference_as_percent_of_the_mean_size": 6.3, "mean_absolute_difference_in_changes_between_members_as_percent_of_their_mean_size": 114.0}, "r²SCAN-D4 against ωB97M-V": {"on_each_member's_sign": {"agree": 3, "disagree": 0}, "on_each_pair's_order": {"agree": 0, "disagree": 2, "too_close_to_tell": 1}, "mean_difference": 0.0967, "mean_absolute_difference_as_percent_of_the_mean_size": 10.2, "mean_absolute_difference_in_changes_between_members_as_percent_of_their_mean_size": 178.9}, "B2GP-PLYP-D3(BJ) against ωB97M-V": {"on_each_member's_sign": {"agree": 3, "disagree": 0}, "on_each_pair's_order": {"agree": 3, "disagree": 0}, "mean_difference": 0.0867, "mean_absolute_difference_as_percent_of_the_mean_size": 3.1, "mean_absolute_difference_in_changes_between_members_as_percent_of_their_mean_size": 33.3}, "CCSD(T) against ωB97M-V": {"on_each_member's_sign": {"agree": 3, "disagree": 0}, "on_each_pair's_order": {"agree": 3, "disagree": 0}, "mean_difference": -0.0433, "mean_absolute_difference_as_percent_of_the_mean_size": 3.8, "mean_absolute_difference_in_changes_between_members_as_percent_of_their_mean_size": 54.4}}}, {"quantity": "the threshold at 0 K of dissociative ionisation, in eV", "methods_and_checks": ["A threshold is the least energy that an electron has to bring for the parts at rest, with no barrier or resonance calculated, and a negative one means that the step gives out energy. Single points in PySCF, in a triple-zeta basis with diffuse functions (quadruple zeta for CCSD(T)), on ωB97X-D3(BJ) structures, with a shared spin–orbit shift and, unless the value is vertical, zero-point energy. A member may never have been made. Each ion has the lowest form that any start reached. Other isomers weren't searched for, and may lie lower. The check that follows covers only the members that are marked as within it. On 16 measured thresholds of dissociative ionisation (of halomethanes, three hydrides and three carbonyls), ωB97M-V is off by a mean of 0.25 eV (2.1%), which passes the limit of 3% that was set beforehand, as do its trends."], "members": [{"member": "e⁻ + B(vinyl) → B⁺ + C2H3 + 2 e⁻", "ωB97M-V": 12.59, "PBE0-D3(BJ)": 12.86, "r²SCAN-D4": 12.79, "B2GP-PLYP-D3(BJ)": 12.67, "CCSD(T)": 12.45}, {"member": "e⁻ + B(vinyl)2 → B(vinyl)⁺ + C2H3 + 2 e⁻", "note": "In the reference determinant of B2GP-PLYP-D3(BJ), B(vinyl)2 is a mixture of spins (⟨S²⟩ is 0.92, against 0.75 for a pure doublet), which makes B2GP-PLYP-D3(BJ) less sure.", "ωB97M-V": 12.57, "PBE0-D3(BJ)": 12.69, "r²SCAN-D4": 12.59, "B2GP-PLYP-D3(BJ)": 12.43, "CCSD(T)": 12.46}, {"member": "e⁻ + B(vinyl)3 → B(vinyl)2⁺ + C2H3 + 2 e⁻", "ωB97M-V": 10.77, "PBE0-D3(BJ)": 10.78, "r²SCAN-D4": 10.63, "B2GP-PLYP-D3(BJ)": 10.78, "CCSD(T)": 10.94}], "agreement": {"margin": 0.05, "all methods": {"on_each_member's_sign": {"agree": 3, "disagree": 0}, "on_each_pair's_order": {"agree": 2, "disagree": 0, "too_close_to_tell": 1}}, "PBE0-D3(BJ) against ωB97M-V": {"on_each_member's_sign": {"agree": 3, "disagree": 0}, "on_each_pair's_order": {"agree": 2, "disagree": 0, "too_close_to_tell": 1}, "mean_difference": 0.133, "mean_absolute_difference_as_percent_of_the_mean_size": 1.1, "mean_absolute_difference_in_changes_between_members_as_percent_of_their_mean_size": 14.3}, "r²SCAN-D4 against ωB97M-V": {"on_each_member's_sign": {"agree": 3, "disagree": 0}, "on_each_pair's_order": {"agree": 2, "disagree": 0, "too_close_to_tell": 1}, "mean_difference": 0.0267, "mean_absolute_difference_as_percent_of_the_mean_size": 1.0, "mean_absolute_difference_in_changes_between_members_as_percent_of_their_mean_size": 18.7}, "B2GP-PLYP-D3(BJ) against ωB97M-V": {"on_each_member's_sign": {"agree": 3, "disagree": 0}, "on_each_pair's_order": {"agree": 2, "disagree": 0, "too_close_to_tell": 1}, "mean_difference": -0.0167, "mean_absolute_difference_as_percent_of_the_mean_size": 0.6, "mean_absolute_difference_in_changes_between_members_as_percent_of_their_mean_size": 12.1}, "CCSD(T) against ωB97M-V": {"on_each_member's_sign": {"agree": 3, "disagree": 0}, "on_each_pair's_order": {"agree": 2, "disagree": 0, "too_close_to_tell": 1}, "mean_difference": -0.0267, "mean_absolute_difference_as_percent_of_the_mean_size": 1.2, "mean_absolute_difference_in_changes_between_members_as_percent_of_their_mean_size": 17.0}}}, {"quantity": "the threshold at 0 K of dissociative attachment, with the electron on what remains, in eV", "methods_and_checks": ["A threshold is the least energy that an electron has to bring for the parts at rest, with no barrier or resonance calculated, and a negative one means that the step gives out energy. Single points in PySCF, in a triple-zeta basis with diffuse functions (quadruple zeta for CCSD(T)), on ωB97X-D3(BJ) structures, with a shared spin–orbit shift and, unless the value is vertical, zero-point energy. A member may never have been made. Each ion has the lowest form that any start reached. Other isomers weren't searched for, and may lie lower. Thresholds of attachment aren't checked against measurements."], "members": [{"member": "e⁻ + B(vinyl) → B⁻ + C2H3", "ωB97M-V": 4.03, "PBE0-D3(BJ)": 3.75, "r²SCAN-D4": 3.45, "B2GP-PLYP-D3(BJ)": 3.99, "CCSD(T)": 3.96}, {"member": "e⁻ + B(vinyl)2 → B(vinyl)⁻ + C2H3", "note": "In the reference determinant of B2GP-PLYP-D3(BJ), B(vinyl)2 is a mixture of spins (⟨S²⟩ is 0.92, against 0.75 for a pure doublet), which makes B2GP-PLYP-D3(BJ) less sure.", "ωB97M-V": 3.41, "PBE0-D3(BJ)": 3.61, "r²SCAN-D4": 3.53, "B2GP-PLYP-D3(BJ)": 3.48, "CCSD(T)": 3.29}, {"member": "e⁻ + B(vinyl)3 → B(vinyl)2⁻ + C2H3", "ωB97M-V": 4.07, "PBE0-D3(BJ)": 3.76, "r²SCAN-D4": 3.45, "B2GP-PLYP-D3(BJ)": 4.13, "CCSD(T)": 4.2}], "agreement": {"margin": 0.05, "all methods": {"on_each_member's_sign": {"agree": 3, "disagree": 0}, "on_each_pair's_order": {"agree": 0, "disagree": 2, "too_close_to_tell": 1}}, "PBE0-D3(BJ) against ωB97M-V": {"on_each_member's_sign": {"agree": 3, "disagree": 0}, "on_each_pair's_order": {"agree": 2, "disagree": 0, "too_close_to_tell": 1}, "mean_difference": -0.13, "mean_absolute_difference_as_percent_of_the_mean_size": 6.9, "mean_absolute_difference_in_changes_between_members_as_percent_of_their_mean_size": 77.3}, "r²SCAN-D4 against ωB97M-V": {"on_each_member's_sign": {"agree": 3, "disagree": 0}, "on_each_pair's_order": {"agree": 0, "disagree": 2, "too_close_to_tell": 1}, "mean_difference": -0.36, "mean_absolute_difference_as_percent_of_the_mean_size": 11.5, "mean_absolute_difference_in_changes_between_members_as_percent_of_their_mean_size": 112.1}, "B2GP-PLYP-D3(BJ) against ωB97M-V": {"on_each_member's_sign": {"agree": 3, "disagree": 0}, "on_each_pair's_order": {"agree": 2, "disagree": 0, "too_close_to_tell": 1}, "mean_difference": 0.03, "mean_absolute_difference_as_percent_of_the_mean_size": 1.5, "mean_absolute_difference_in_changes_between_members_as_percent_of_their_mean_size": 16.7}, "CCSD(T) against ωB97M-V": {"on_each_member's_sign": {"agree": 3, "disagree": 0}, "on_each_pair's_order": {"agree": 2, "disagree": 0, "too_close_to_tell": 1}, "mean_difference": -0.02, "mean_absolute_difference_as_percent_of_the_mean_size": 2.8, "mean_absolute_difference_in_changes_between_members_as_percent_of_their_mean_size": 37.9}}}]}